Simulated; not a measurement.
{"formula": "Bi6ZnO7(PO4)2", "space_group": "C2", "property": "elastic stiffness", "method": {"name": "r²SCAN, from the stresses under strains of about 1% with the atoms relaxed, at 0 K", "program": "dft", "known_error": "In our tests of r²SCAN on semiconductors and insulators without moments, the bulk modulus was typically 6% from the measured one (167 crystals), and the shear modulus 4%, mostly too high (57)."}, "notes": ["The constants are the independent ones, in Voigt's notation, with x along a and y in the plane of a and b.", "The first three moduli are a polycrystal's, as Hill's means of Reuss's and Voigt's bounds, and they give the sound speeds and the Debye temperature. The hydrostatic bulk modulus is a single crystal's, in the limit of zero pressure. The minimum conductivity is Cahill's estimate of what vibrations alone would carry in the same solid fully disordered, at high temperature, and isn't the crystal's.", "An elastically stable crystal can still have unstable vibrations.", "The values leave out spin–orbit coupling.", "The remaining notes are on the crystal's structure and ground state.", "With spin–orbit coupling a gap in r²SCAN is usually too narrow, so it needn't be nearer the real one than the gap without."], "caution": "Some of these results are doubtful; see the notes after them.", "structure": {"cell": {"a": 15.232, "b": 5.456, "c": 17.123, "beta": 104.6}, "sites": [["Bi", "4c", 0.0219, 0, 0.4039], ["Bi", "4c", 0.0278, 0.543, 0.7444], ["Bi", "4c", 0.0709, 1.0072, 0.924], ["Bi", "4c", 0.0958, 0.5032, 0.0881], ["Bi", "4c", 0.1429, 0.0201, 0.244], ["Bi", "4c", 0.2083, 0.4855, 0.3904], ["Zn", "4c", 0.1893, 0.9761, 0.77], ["P", "4c", 0.1389, 0.4371, 0.5754], ["P", "4c", 0.2163, 0.4667, 0.8979], ["O", "2a", 0, 0.26, 0], ["O", "2a", 0, 0.7502, 0], ["O", "4c", 0.0229, 0.7373, 0.1612], ["O", "4c", 0.0327, 0.2333, 0.1595], ["O", "4c", 0.0516, 0.3837, 0.6044], ["O", "4c", 0.0688, 0.911, 0.7099], ["O", "4c", 0.0924, 0.7201, 0.3375], ["O", "4c", 0.0944, 0.2102, 0.3365], ["O", "4c", 0.1409, 0.2719, 0.5026], ["O", "4c", 0.1438, 0.7087, 0.5553], ["O", "4c", 0.1754, 0.6945, 0.8462], ["O", "4c", 0.176, 0.4502, 0.9706], ["O", "4c", 0.1808, 0.2386, 0.8438], ["O", "4c", 0.1795, -0.0239, 0.0835], ["O", "4c", 0.2063, 0.4034, 0.2646], ["O", "4c", 0.2222, 0.3598, 0.6449]], "relaxed_in": "r²SCAN", "starting_structure": "a calculated one from the Materials Project"}, "values": {"bulk_modulus_GPa": 57.8, "shear_modulus_GPa": 25.8, "young_modulus_GPa": 67.5, "poisson_ratio": 0.31, "elastically_stable": true, "elastic_constants_GPa": {"C11": 108, "C12": 27.2, "C13": 35.4, "C22": 119, "C23": 31.5, "C33": 105, "C44": 19.9, "C55": 37.0, "C66": 16.3, "C15": -0.3, "C25": -0.1, "C35": -4.0, "C46": 9.7}, "density_g_per_cm3": 7.82, "hydrostatic_bulk_modulus_GPa": 57.8, "bulk_modulus_bounds_GPa": [57.8, 57.8], "shear_modulus_bounds_GPa": [21.2, 30.5], "universal_anisotropy_index": 2.2, "bulk_over_shear_modulus": 2.23, "young_moduli_along_x_y_z_GPa": [93.7, 106, 88.4], "linear_compressibilities_along_x_y_z_per_TPa": [5.93, 5.5, 5.9], "longitudinal_sound_speed_km_per_s": 3.43, "transverse_sound_speed_km_per_s": 1.82, "mean_sound_speed_km_per_s": 2.03, "debye_temperature_K": 249, "minimum_lattice_thermal_conductivity_W_per_m_K": 0.67}, "ground_state": {"method": "r²SCAN", "program": "dft", "energy_above_hull_meV_per_atom": 0, "magnetic_order": "none"}, "notes_on_the_results": {"notes": ["The crystal is so anisotropic that its polycrystal's shear modulus, and what follows from that, is only a rough guide.", "The remaining notes are on the crystal's structure and ground state.", "The ground state's band edges weren't searched for again with spin–orbit coupling, so its gap with that may be too wide.", "Without spin–orbit coupling, a wide gap in r²SCAN of an oxide of Bi is typically within about 10% of the measured edge of absorption."]}, "run_times": {"this_property": ["r²SCAN relaxation in a fixed cell for the elastic constants, 9 runs (48 atoms, 36 k-points): from 47 s (3 steps) to 3.6 min (9 steps) on 16 vCPUs, summing to 20 min."]}}